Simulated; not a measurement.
{"material": "AlN with Mg on 8.33% of the cation sites and Si on 8.33% of the cation sites, as a (0001) film at +1% biaxial strain", "series": ["AlN with 4 Mg on cation sites and 4 X on cation sites, in a cell of 48 formula units, as a film at +1% strain: the element X changes", "AlN with 4 Mg on cation sites and 4 Si on cation sites, in a cell of 48 formula units, as a film: the strain changes", "AlN with 4 X on cation sites and 4 Si on cation sites, in a cell of 48 formula units, as a film at +1% strain: the element X changes", "AlN with n Mg on cation sites and n Si on cation sites, in a cell of 48 formula units, as a film at +1% strain: the number n changes"], "method": "Plane-wave PAW DFT in our DFT code, with static nuclei, in a neutral periodic cell of 48 formula units, Al40Mg4Si4N48. Structures were searched with the learned potential PET-MAD, which also proposed the steps, and relaxed on r²SCAN+rVV10's forces at the k-point (¼, ¼, ¼). Values in r²SCAN, PBEsol and LDA are each relaxed again in that functional, on its own lattice, and HSE06's are single points on the r²SCAN+rVV10 structures. Energies, gaps and charges are taken on four k-points that include Γ, after a search for lower electronic states, which also tries spin in the main method, and in the others if the gap is narrow. A gap is between the last filled and the first empty level there, a defect's included. The smooth cutoff is centred at 570 eV, or 510 eV in HSE06. The film is a bulk cell with no surfaces, whose plane is held at this strain from the same composition's stress-free wurtzite phase (positive is tensile). Its height is free. The cations are in one fixed quasi-random arrangement. Coordinations are Hoppe's effective ones, with their weighted bond lengths. The layered structure is the wurtzite's own cell, relaxed with each column's mean buckling held at zero, so it needn't be a minimum. Two cells' levels are lined up by the mean electrostatic potential at their N atoms. There is no vibrational, surface or interface energy.", "known_errors": ["The checks against measurements give mean differences, for r²SCAN+rVV10 unless another method is named. Our marks were set beforehand. A value's is in brackets, and changes between compositions or stresses have to be within 50% of their size, with 80% going the right way.", "The lattice constant a, against AlScN and GaScN films: 0.8% off on 13 values (mark 1%); the changes are 31% off; 9 of 9 go the right way. This met our marks.", "The ratio c/a, against AlScN, AlBN, GaScN and ZnMgO films: 0.9% off on 20 values (mark 1.5%); the changes are 33% off; 12 of 12 go the right way. This met our marks.", "The HSE06 gap, against AlScN, AlBN, AlYN and ZnMgO films: 12% off on 13 values (mark 10%); the changes are 39% off; 7 of 8 go the right way. This missed our marks.", "The dopant's share past which rock salt is lower than wurtzite, against where it first appears in films: 33% off on 4 values (mark 25%). This missed our marks. It's 49% against 35 to 40% in AlScN, 37% against 58% in ZnMgO, and 19% against 30% in AlCrN.", "Other dopants weren't checked, nor the effects of vacancies or strain.", "VASP's r²SCAN+rVV10 differs by 1% on 7 energies (of 339 meV per formula unit on average).", "In undoped crystals, on 33 energies (of 350 meV per formula unit on average), the differences from the RPA are 3% for r²SCAN+rVV10, 5% for r²SCAN, 9% for PBEsol, 6% for LDA and 4% for HSE06.", "A doped cell's stress-free phases are searched twice, the second time harder. So a lower form may remain.", "Another quasi-random arrangement of the dopants changed 36 energies between phases by 5% on average, and 27 meV per formula unit at most."], "energy_over_the_wurtzite_phase_meV_per_formula_unit": {"layered hexagonal (held flat)": {"r²SCAN+rVV10": 346.4, "r²SCAN": 353.7, "PBEsol": 310.2, "LDA": 312.3, "HSE06": 344.2, "methods_agree_on_the_sign": "yes"}}, "lowest_of_these": {"r²SCAN+rVV10": "wurtzite", "r²SCAN": "wurtzite", "PBEsol": "wurtzite", "LDA": "wurtzite", "HSE06": "wurtzite"}, "changes": {"from": "AlN with Mg on 8.33% of the cation sites and Si on 8.33% of the cation sites, as a (0001) film at 0% biaxial strain", "the layered hexagonal (held flat) phase's energy over the wurtzite phase's, in meV per formula unit": {"r²SCAN+rVV10": -74.2, "r²SCAN": -72.8, "PBEsol": -72.2, "LDA": -75.4, "HSE06": -73.5, "methods_agree_on_the_sign": "yes"}, "the wurtzite phase's gap, in eV": {"r²SCAN+rVV10": -0.16, "r²SCAN": -0.17, "PBEsol": -0.16, "LDA": -0.16, "HSE06": -0.17, "methods_agree_on_the_sign": "yes"}, "the wurtzite phase's last filled and first empty levels, in eV": {"HSE06": [0.08, -0.09]}}, "phases": {"wurtzite": {"search": "PET-MAD relaxed 17 starts, of which 17 kept this phase, and r²SCAN+rVV10 refined 1.", "r²SCAN+rVV10": {"a_A": 3.14, "c_A": 4.952, "c_over_a": 1.577, "mean_u": 0.3845, "least_and_most_buckling_of_a_column_A": [0.47, 0.66], "volume_per_cation_site_A3": 21.15, "by_element": {"Al": {"coordination": 3.9, "bond_A": 1.895, "bader_charge_e": 2.5}, "Mg": {"coordination": 4.0, "bond_A": 2.036, "bader_charge_e": 1.69}, "Si": {"coordination": 3.9, "bond_A": 1.786, "bader_charge_e": 3.13}, "N": {"coordination": 3.8, "bond_A": 1.889, "bader_charge_e": -2.48}}, "mean_stress_in_the_plane_GPa": 4.4}, "r²SCAN": {"a_A": 3.144, "c_A": 4.961}, "PBEsol": {"a_A": 3.15, "c_A": 4.961}, "LDA": {"a_A": 3.125, "c_A": 4.921}, "gap_eV": {"r²SCAN+rVV10": 4.02, "r²SCAN": 4.02, "PBEsol": 3.31, "LDA": 3.56, "HSE06": 4.79}}, "layered hexagonal (held flat)": {"r²SCAN+rVV10": {"a_A": 3.14, "c_A": 4.348, "c_over_a": 1.385, "mean_u": 0.5, "least_and_most_buckling_of_a_column_A": [0.0, 0.0], "volume_per_cation_site_A3": 18.57, "by_element": {"Al": {"coordination": 3.8, "bond_A": 1.85, "bader_charge_e": 2.53}, "Mg": {"coordination": 4.1, "bond_A": 1.962, "bader_charge_e": 1.7}, "Si": {"coordination": 3.7, "bond_A": 1.76, "bader_charge_e": 3.18}, "N": {"coordination": 3.7, "bond_A": 1.845, "bader_charge_e": -2.51}}, "mean_stress_in_the_plane_GPa": -26.4}, "r²SCAN": {"a_A": 3.144, "c_A": 4.361}, "PBEsol": {"a_A": 3.15, "c_A": 4.351}, "LDA": {"a_A": 3.125, "c_A": 4.303}, "gap_eV": {"r²SCAN+rVV10": 3.82, "r²SCAN": 3.82, "PBEsol": 3.13, "LDA": 3.29, "HSE06": 4.53}, "last_filled_and_first_empty_levels'_shifts_from_the_wurtzite_phase_eV": {"HSE06": [1.08, 0.81]}}}, "r²SCAN+rVV10_structure_of_the_wurtzite_phase": {"cell_A": [[9.421, 0.0, 0.0], [0.0, 10.878, 0.0], [0.0, 0.0, 9.905]], "fractional_positions": {"Al": "0.9993 0.9985 0.9991; 0.1675 0.2492 0.9977; 0.0013 0.1673 0.2496; 0.1652 0.4144 0.2501; 0.0011 0.9993 0.5010; 0.1689 0.2491 0.5021; 0.9990 0.1672 0.7505; 0.1667 0.4155 0.7472; 0.0002 0.4989 0.9964; 0.1700 0.7490 0.9980; 0.9984 0.6646 0.2517; 0.1674 0.9178 0.2511; 0.0010 0.5019 0.5028; 0.1596 0.7522 0.5024; 0.9999 0.6680 0.7511; 0.1652 0.9173 0.7524; 0.3341 0.9977 0.9966; 0.5009 0.2525 0.9997; 0.3335 0.1671 0.2498; 0.4980 0.4164 0.2475; 0.4963 0.2483 0.5027; 0.3349 0.1630 0.7515; 0.3328 0.5019 0.0003; 0.4981 0.7461 0.9955; 0.5031 0.9204 0.2517; 0.5047 0.7520 0.5004; 0.4996 0.9152 0.7524; 0.8319 0.2535 0.9963; 0.6640 0.1674 0.2518; 0.6657 0.9993 0.5018; 0.8331 0.2475 0.5007; 0.6652 0.1677 0.7504; 0.8336 0.4180 0.7490; 0.6676 0.5008 0.9960; 0.8330 0.7500 0.9965; 0.8302 0.9205 0.2536; 0.6661 0.5010 0.5009; 0.8355 0.7524 0.5021; 0.6695 0.6680 0.7483; 0.8355 0.9168 0.7509", "Mg": "0.3329 0.9998 0.5006; 0.5001 0.4162 0.7490; 0.3332 0.6685 0.7466; 0.6674 0.0010 0.9948", "Si": "0.3332 0.6618 0.2521; 0.3307 0.4972 0.5007; 0.8356 0.4169 0.2527; 0.6693 0.6649 0.2540", "N": "0.9982 0.9999 0.1921; 0.1658 0.2519 0.1901; 0.0004 0.1688 0.4403; 0.1721 0.4225 0.4407; 0.9998 0.0032 0.6922; 0.1656 0.2492 0.6933; 0.9985 0.1679 0.9442; 0.1677 0.4174 0.9422; 0.9905 0.4947 0.1950; 0.1773 0.7413 0.1974; 0.9973 0.6640 0.4397; 0.1553 0.9099 0.4362; 0.0002 0.4997 0.6919; 0.1542 0.7557 0.6888; 0.0012 0.6647 0.9475; 0.1649 0.9150 0.9474; 0.3342 0.9986 0.1925; 0.5003 0.2527 0.1937; 0.3317 0.1788 0.4361; 0.4914 0.4247 0.4416; 0.3318 0.9975 0.7063; 0.4988 0.2393 0.6885; 0.3340 0.1677 0.9456; 0.4991 0.4210 0.9599; 0.3299 0.5075 0.1975; 0.5018 0.7331 0.1996; 0.3330 0.6566 0.4343; 0.5101 0.9095 0.4371; 0.3217 0.4953 0.6710; 0.5131 0.7529 0.6851; 0.3325 0.6642 0.9527; 0.4911 0.9070 0.9436; 0.6680 0.0028 0.2016; 0.8322 0.2636 0.1948; 0.6663 0.1697 0.4424; 0.8341 0.4168 0.4310; 0.6688 0.0003 0.6951; 0.8343 0.2527 0.6902; 0.6673 0.1807 0.9394; 0.8344 0.4198 0.9415; 0.6784 0.5046 0.1998; 0.8222 0.7447 0.1954; 0.6696 0.6646 0.4302; 0.8340 0.9168 0.4441; 0.6791 0.5061 0.6853; 0.8349 0.7498 0.6913; 0.6675 0.6655 0.9427; 0.8452 0.9094 0.9393"}}, "run_times": ["one phase's search with PET-MAD, and its r²SCAN+rVV10 relaxations in our DFT code, 2 runs (96 atoms): 131 to 219 s each on 8 vCPUs (AMD EPYC).", "one phase's r²SCAN+rVV10 relaxations in our DFT code as a clamped film, with starts and steps from PET-MAD (96 atoms): 156 s on 8 vCPUs (Intel Xeon).", "one route's r²SCAN+rVV10 relaxations and elastic bands in our DFT code, with starts and steps from PET-MAD (96 atoms): 636 s on 8 vCPUs (AMD EPYC 9755).", "r²SCAN+rVV10 single points in our DFT code, with a search for lower electronic states and Bader charges (96 atoms): 265 s on 8 vCPUs (AMD EPYC 9755).", "the phases, bands and saddle relaxed again in r²SCAN, in our DFT code, with steps from PET-MAD (96 atoms): 471 s on 8 vCPUs (AMD EPYC 9755).", "r²SCAN single points in our DFT code, with a search for lower electronic states (96 atoms): 81 s on 8 vCPUs (AMD EPYC 9755).", "the phases, bands and saddle relaxed again in PBEsol, in our DFT code, with steps from PET-MAD (96 atoms): 266 s on 8 vCPUs (AMD EPYC 9755).", "PBEsol single points in our DFT code, with a search for lower electronic states (96 atoms): 53 s on 8 vCPUs (AMD EPYC 9755).", "the phases, bands and saddle relaxed again in LDA, in our DFT code, with steps from PET-MAD (96 atoms): 324 s on 8 vCPUs (AMD EPYC 9755).", "LDA single points in our DFT code, with a search for lower electronic states (96 atoms): 55 s on 8 vCPUs (AMD EPYC 9755).", "HSE06 single points in our DFT code, with a search for lower electronic states (96 atoms): 23 s on one H100."]}